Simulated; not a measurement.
{"formula": "CaSe", "space_group": "Fm-3m", "property": "point defect", "of": {"defect": "La on Ca's site"}, "method": {"name": "r²SCAN+rVV10 supercell at one k-point, searched from several starting structures in PBEsol, corrected for its size, and set against HSE06's band edges", "program": "VASP 6.6.1, with our DFT code for the band edges and the permittivity, and pydefect 0.10.1 for the correction"}, "notes": ["Charges from +1 to −3 were calculated, in a supercell of 54 atoms whose images lie 12.5 Å apart. There, at one mean-value k-point, away from Γ, VASP relaxed 17 defect structures with PBEsol, and then, with r²SCAN+rVV10, the best at each charge that the defect held. A relaxation stops, often at its first step in the second functional, once it is predicted to gain under 4 meV more in the first or 8 meV in the second, and that gain is counted. One that runs out of steps may have up to 50 meV left. The size correction (after Kumagai and Oba) uses a static permittivity of 10.8.", "The remaining notes are on the crystal's structure and ground state.", "The gap in r²SCAN+rVV10 is typically 20 to 30% too narrow, by our tests."], "caution": "Some of these results are doubtful; see the notes after them.", "structure": {"cell": {"a": 5.908}, "sites": [["Ca", "4a", 0, 0, 0], ["Se", "4b", 0.5, 0.5, 0.5]], "relaxed_in": "r²SCAN+rVV10", "starting_structure": "a measured one from the Crystallography Open Database"}, "values": {"host_band_gap_eV": 2.97, "stable_charges": [1, 0], "transition_levels": [{"charges": "+1/0", "above_valence_band_eV": 2.92, "below_conduction_band_eV": 0.05, "kind": "shallow donor"}], "formation_energy_with_fermi_level_at_valence_band_top_eV": {"+1": -2.1, "0": 0.82}, "formation_energy_with_fermi_level_in_mid_gap_eV": -0.62, "growth_for_these_energies": {"favours_the_defect": "most", "chemical_potentials_from_elements_at_0_K_eV": {"La": 0.0, "Ca": -0.12}, "in_equilibrium_with": ["solid LaSe from the Materials Project"]}}, "ground_state": {"method": "r²SCAN+rVV10", "program": "our DFT code", "energy_above_hull_meV_per_atom": 0, "magnetic_order": "none"}, "notes_on_the_results": {"notes": ["Aligned by the mean electrostatic potential, HSE06's valence-band top lies 0.29 eV below r²SCAN+rVV10's, and its conduction-band bottom 0.22 eV above r²SCAN+rVV10's, whose gap is 2.45 eV with the supercell's settings. Unless it is said below, a deep level stays put while those edges move, so its depth changes by that edge's shift.", "The level (+1/0) is shallow: no deeper state of its electron was found by a search that began in PBEsol, and a hydrogen-like model with a calculated band mass of 0.39 free-electron masses binds it by roughly 0.046 eV.", "At a charge of +1, it has 6 Se at 2.97 Å, where Ca had 6 Se at 2.95 Å.", "Where La has a partly filled d or f shell, its levels are less sure, since r²SCAN misplaces such a shell. At a charge of −1 the extra electrons spread widely from each of the search's usual starting structures that settled in PBEsol, whose conduction band lies too low. So three distorted starting structures were relaxed again at a k-point where that band lies 0.27 eV higher. None gave a settled structure with those electrons localised in the gap. A DX centre isn't ruled out.", "With the Fermi level at the valence-band top, the formation energy is 4.25 eV at a charge of −1. By these runs that charge is never stable, and in a larger cell the defect may not keep it.", "With the Fermi level less than 2.10 eV above the valence-band top its energy is below zero, so it would form until it had pushed the Fermi level back.", "Only the nearest neighbours are listed, so longer bonds may be left out. HSE06 often makes so wide a gap too narrow, by a few tenths of an eV or, in the widest, by over 2 eV, so levels may lie further from one edge or both than is given, and one just inside the true gap may be missed. The edges' error also passes into the formation energies of charged states, and of those with a shallow or localised carrier."], "on_the_method": {"known_error": "Twenty donors' levels were 0.15 eV from measured ones on average, but the seven deeper than 0.1 eV were 0.4 off and the worst 1.4; formation energies were 0.5 eV off for Schottky and Frenkel pairs, nearly all in halides, and a like calculation of neutral oxygen vacancies was 0.8 eV off."}}, "run_times": {"this_property": ["Our DFT code, r²SCAN single point, 2 runs (2 atoms): 4 s (6×6×6 k-mesh) and 4 s (9×9×9 k-mesh) on 4 vCPUs (AMD EPYC).", "Our DFT code, r²SCAN single point with band energies, 2 runs (2 atoms, 6×6×6 k-mesh): 4 s (bands at 46 k-points) and 4 s (bands at 6 k-points) on 4 vCPUs (AMD EPYC).", "Our DFT code, HSE06 single point (2 atoms, 6×6×6 k-mesh): 4 s on 16 vCPUs (AMD EPYC).", "Our DFT code, r²SCAN single point with band energies (2 atoms, 7×7×7 k-mesh, bands at 4 k-points): 4 s on 4 vCPUs (AMD EPYC).", "Our DFT code, r²SCAN DFPT Γ-point phonons, permittivity and Born charges with their ground state (2 atoms, 6×6×6 k-mesh, further k-points of its own for the field's response): 11 s on 4 vCPUs (AMD EPYC).", "pydefect, finite-size charge corrections, 18 runs: 2 to 4 s each on 4 vCPUs, summing to 50 s.", "Its runs, timed or not, include those on the perfect crystal, and any on an element, but not those behind its hull of competing phases."]}}